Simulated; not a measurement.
{"formula": "Sr2Mg3GaSn4", "space_group": "P-4m2", "property": "optical response and colour of a metal", "method": {"name": "r²SCAN", "program": "dft", "known_error": "In our tests on 21 metals, its reflectance near 633 nm missed the measured one by 4 percentage points in the median, but by 19 to 28 in copper, TiN and AuAl₂, and in an earlier test by 38 in VN."}, "notes": ["The spectrum is that of independent particles, without local fields or spin–orbit coupling. The free electrons' damping isn't calculated, but taken as 0.1 eV. The transitions between bands are smeared by 0.1 eV, and their lifetimes, which would smooth peaks and dips, are left out.", "A reflectance is a flat surface's at normal incidence, and the colour is that of its mirror reflection in daylight. They and ε are means over polarisations. The film is free-standing and has that mean ε, and the sunlight is AM1.5G. The sphere is far smaller than the wavelength, and a value for a range is a mean over photon energy. The dip is the lowest clear local minimum from 390 to 750 nm, and its place is only rough.", "The lowest plasmon is taken as the first energy at which ε₁ rises through zero with an ε₂ under 2, or under 5 if that zero is sharp. The strongest peak of energy loss can lie far higher. Over 8 eV ε₁ often grazes zero, so the plasmon can be many eV wide, and another zero could have counted. Its energy hasn't been tested against measurement."], "structure": {"cell": {"a": 4.847, "c": 11.763}, "sites": [["Sr", "2g", 0, 0.5, 0.2517], ["Mg", "1a", 0, 0, 0], ["Mg", "2g", 0, 0.5, 0.6336], ["Ga", "1b", 0.5, 0.5, 0], ["Sn", "1c", 0.5, 0.5, 0.5], ["Sn", "1d", 0, 0, 0.5], ["Sn", "2g", 0, 0.5, 0.8686]], "relaxed_in": "r²SCAN", "starting_structure": "a calculated one from the Alexandria database"}, "values": {"unscreened_plasma_energy_of_free_electrons_eV": 4.39, "least_unscreened_plasma_energy_over_polarisations_eV": 0.55, "polarisation_of_plasmon_and_onset": "across c", "lowest_plasmon_eV": 11.8, "interband_onset_eV": null, "reflectance_percent": {"450 nm": 60, "550 nm": 49, "633 nm": 52, "650 nm": 52}, "permittivity_at_633_nm": {"ε1": 6.0, "ε2": 21}, "dip_in_reflectance": {"wavelength_nm": 560, "reflectance_percent": 48}, "interband_ε2": {"0.5 eV": 25, "0.75 eV": 9.0, "1 eV": 11, "1.25 eV": 12, "1.5 eV": 14, "2 eV": 20, "3 eV": 19, "5 eV": 4.5}, "colour_CIELAB": {"L*": 77, "a*": 3, "b*": -9, "C*": 9}, "sunlight_absorbed_by_an_opaque_piece_percent": 43, "daylight_through_a_10_nm_film_percent": 21, "width_of_hyperbolic_range_eV": 0.73, "absorption_of_a_small_sphere_in_water_um2_per_um3": {"400 to 700 nm": 11, "700 to 1350 nm": 5.9}, "mean_interband_ε2_from_800_to_2500_nm": 12}, "ground_state": {"method": "r²SCAN", "program": "dft", "energy_above_hull_meV_per_atom": 71, "magnetic_order": "none"}, "notes_on_the_results": {"notes": ["The free electrons' plasma energy is 4.39 eV (5.4 across c and 0.6 along c). The plasmon is given for light polarised across c, where the crystal conducts best. That polarisation's ε₁ first rises through zero at 1.45 eV, but with an ε₂ of 14 that is too damped to count as a plasmon. The lowest zero that is sharp, or has little loss, is the plasmon at 11.80 eV.", "Up to 8 eV, the mean ε₂ of the transitions between bands has a local peak of 27 at 2.6 eV. For light polarised across c, the ε₂ of the transitions between bands is already over 1 at 0.3 eV, the lowest energy that is looked at, so no onset is given. A clear window, in which it stays under 1 just above the plasmon, is looked for only where the plasmon lies under 5 eV.", "At 633 nm, depending on the polarisation, it reflects 51% across c and 54% along c, a contrast of 3 points.", "Between 0.5 and 5 eV, a small sphere of it in water absorbs with its most prominent peak at 1.40 eV, where its cross-section for each volume is 7.9 μm² per μm³ and ε is −1.7 + 13i for the polarisation that absorbs most. By 5 eV that cross-section has risen further, to 104. The sphere's plasmon needs ε₁ near −3.5 and a small ε₂.", "From 0.3 eV, the lowest energy that is looked at, to 1.03 eV the crystal is hyperbolic: ε₁ is negative for one polarisation and positive for another, and in both larger in size than ε₂. The loss matters least at 0.68 eV, where ε is −63 + 22i across c and 24 + 4.0i along c. Its upper end is set by the negative ε₁, and just beyond it ε is −15 + 15i across c."]}, "run_times": {"this_property": ["r²SCAN single point with independent-particle optics (10 atoms, 256 k-points, 128-point k-mesh for the optics, 148 bands, k·p interpolation between the k-points): 2.0 min on 4 vCPUs (AMD EPYC)."]}}